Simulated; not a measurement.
{"formula": "RuRh2Au", "space_group": "P4/mmm", "property": "Mössbauer parameters", "of": {"nucleus": "197Au"}, "method": {"name": "r²SCAN", "program": "dft", "known_error": "Those of linear gold(I) were 11 to 38% too small, and those of square-planar gold(III) up to 1.9 mm/s off, most of all where the measured one is near zero."}, "notes": ["Spin–orbit coupling is left out, which can move the gradients at and beside Au. In our tests it moved some heavy elements' by next to nothing, and Bi's in Bi₂Se₃ by over half."], "values": {"sites": {"Au": {"isomer_shift_mm_per_s": null, "quadrupole_splitting_mm_per_s": 0.73, "Vzz_1e21_V_per_m2": 6.89, "asymmetry": 0, "Vzz_axis": "along c"}}}, "structure": {"cell": {"a": 2.732, "c": 7.825}, "sites": [["Ru", "1a", 0, 0, 0], ["Rh", "2h", 0.5, 0.5, 0.2294], ["Au", "1b", 0, 0, 0.5]], "relaxed_in": "r²SCAN", "starting_structure": "a calculated one from the Alexandria database"}, "ground_state": {"method": "r²SCAN", "program": "dft", "energy_above_hull_meV_per_atom": 78, "magnetic_order": "none"}, "notes_on_the_results": {"notes": ["The parameters are for atoms at rest. Velocities are for the γ ray of 77.3 keV. The splitting has the sign of eQVzz, for the ground level's tabulated quadrupole moment Q of +547 mb (Stone, IAEA, INDC(NDS)-0833, 2021).", "At Au the isomer shift comes out as +1.24 mm/s.", "By Löwdin's projections in the DFT code, Au's d orbitals hold 9.66 electrons, and dxy + dx²−y² − (dxz + dyz)/2 − dz² is +0.02, with z along the axis of Vzz. These counts move charge from anions to cations, so they compare only between sites with like neighbours, and to about 0.03 electron. A positive imbalance makes Vzz more positive, but uneven p orbitals, which aren't counted, often outweigh it.", "The isomer shift is against a source in Pt, from the density at the nucleus by a straight line that is fitted to the measured shifts of 12 sites. It misses those by nearly a fifth of their range, so the shift isn't given as a value."]}, "run_times": {"this_property": ["r²SCAN single point with electric field gradients (4 atoms, 16,820 k-points): 2.8 min on 4 vCPUs (Intel Xeon).", "r²SCAN single point with electric field gradients on a coarser k-mesh as a check (4 atoms, 6,776 k-points): 65 s on 4 vCPUs (Intel Xeon).", "r²SCAN single point (4 atoms, 3,468 k-points): 15 s on 4 vCPUs (AMD EPYC).", "Together these used 17 vCPU-minutes."]}}